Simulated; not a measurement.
{"formula": "YInTeS", "space_group": "R3m", "property": "second-order optical susceptibility", "method": {"name": "r²SCAN perturbation theory to third order, for the electrons at low frequency with the ions held, on the structure from r²SCAN+rVV10", "program": "The DFT code, with our own scripts for the figures over directions", "known_error": "In our tests on CdTe, ZnGeP₂, GaAs and ZnO, whose gaps in r²SCAN are under 1.5 eV, the largest entries were 1.2, 1.2, 1.35 and 3.2 times those measured with infrared light (ZnO's by Zu et al., arXiv:2304.14532), and a smaller entry was far rougher."}, "notes": ["The response has local fields but no excitons, and keeps r²SCAN's own gap, which is about 1.1 eV on its k-mesh, though a mesh can miss the band edges.", "d is half of χ⁽²⁾, in Voigt's notation with x along a and z along c. Symmetry, and Kleinman's at low frequency, gives the entries that aren't listed, and all change sign in the inverted crystal.", "A powder's d is Kurtz and Perry's root mean square over orientations, which ignores phase matching. The largest d is a size, without its sign.", "The values leave out spin–orbit coupling.", "The remaining notes are on the crystal's structure and ground state.", "Without spin–orbit coupling, a narrow gap in r²SCAN+rVV10 of a compound of Sb, Te, Hg or Tl can be too wide as well as too narrow."], "structure": {"cell": {"a": 4.193, "c": 23.434}, "sites": [["Y", "3a", 0, 0, 0], ["In", "3a", 0, 0, 0.1602], ["Te", "3a", 0, 0, 0.5811], ["S", "3a", 0, 0, 0.3842]], "relaxed_in": "r²SCAN+rVV10", "starting_structure": "a calculated one from the Alexandria database"}, "values": {"powder_d_pm_per_V": 24.7, "largest_d_with_pump_and_harmonic_polarised_alike_pm_per_V": 39.9, "light_polarised_for_that_d": "along c", "d_pm_per_V": {"d33": 39.9, "d22": 24.9, "d31": -12.4}, "refractive_indices_for_light_polarised": {"across c": 2.977, "along c": 3.197}, "miller_ratio_pm_per_V": 0.043}, "ground_state": {"method": "r²SCAN+rVV10", "program": "dft", "energy_above_hull_meV_per_atom": 113, "magnetic_order": "none"}, "notes_on_the_results": {"notes": ["Miller's ratio is the powder's d over the cube of the mean linear susceptibility. The run bounds its own numerical error at 0.06 pm/V in an entry of d."]}, "run_times": {"this_property": ["r²SCAN DFPT Raman tensors and χ⁽²⁾ with their ground state (4 atoms, 6×6×6 k-mesh, 10×10×10 k-mesh for the density and further k-points of its own for the field's response): 2.1 min on 16 vCPUs (Intel Xeon)."]}}